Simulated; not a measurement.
{"formula": "Y5SiTe5", "space_group": "C2/m", "property": "electric field gradients and quadrupole couplings", "method": {"name": "r²SCAN+rVV10", "program": "dft", "known_error": "In our tests on 74 crystals, 83 quadrupole couplings of various elements lay typically 10% from the measured ones, and within 25% four times in five, though small ones can be far off."}, "notes": ["The gradients are for atoms at rest. Vzz is the tensor's principal value of largest size. A site's number counts its element's sites in the structure's order.", "Spin–orbit coupling is left out, which can move the gradients at and beside Te. In our tests it moved some heavy elements' by next to nothing, and Bi's in Bi₂Se₃ by over half."], "caution": "Some of these results are doubtful; see the notes after them.", "structure": {"cell": {"a": 13.628, "b": 6.086, "c": 8.569, "beta": 108.67}, "sites": [["Y", "2a", 0, 0, 0], ["Y", "4i", 0.3439, 0, 0.1594], ["Y", "4i", 0.3444, 0, 0.6831], ["Si", "2b", 0, 0.5, 0], ["Te", "2d", 0, 0.5, 0.5], ["Te", "4i", 0.1645, 0, 0.8256], ["Te", "4i", 0.1717, 0, 0.3364]], "relaxed_in": "r²SCAN+rVV10", "starting_structure": "a calculated one from the Alexandria database"}, "values": {"sites": {"Y1": {"Vzz_1e21_V_per_m2": -4.23, "asymmetry": 0.19}, "Y2": {"Vzz_1e21_V_per_m2": -3.28, "asymmetry": 0.86}, "Y3": {"Vzz_1e21_V_per_m2": -2.72, "asymmetry": 0.28}, "Si": {"Vzz_1e21_V_per_m2": 1.73, "asymmetry": 0.13, "Vzz_axis": "along b (towards a neighbouring Y)"}, "Te1": {"Vzz_1e21_V_per_m2": -8.43, "asymmetry": 0.33}, "Te2": {"Vzz_1e21_V_per_m2": -2.97, "asymmetry": 0.1}, "Te3": {"Vzz_1e21_V_per_m2": 2.9, "asymmetry": 0.47}}}, "ground_state": {"method": "r²SCAN+rVV10", "program": "dft", "energy_above_hull_meV_per_atom": 0, "magnetic_order": "none"}, "notes_on_the_results": {"notes": ["By Löwdin's projections, Si's p orbital along the axis of Vzz holds 1.13 electrons, and the two across it 1.17 each on average. These counts move charge from anions to cations, so they compare only between sites with like neighbours, and to about 0.03 electron. In our tests an imbalance of under 0.2 electron followed the gradient poorly.", "At Y1, Y2, Y3, Te1, Te2 and Te3, a coarser mesh of k-points may change the gradient by up to a quarter, or by 0.04 × 10²¹ V/m² where it is small.", "Where the asymmetry is near 1, Vzz's sign and axis say little."]}, "run_times": {"this_property": ["r²SCAN+rVV10 single point with electric field gradients, 2 runs (11 atoms): 16 s (288 k-points) and 25 s (576 k-points) on 16 vCPUs (AMD EPYC).", "r²SCAN+rVV10 single point (11 atoms, 288 k-points): 22 s on 16 vCPUs (AMD EPYC).", "Together these used 17 vCPU-minutes."]}}